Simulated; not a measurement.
{"formula": "SnF3", "space_group": "C2/c", "property": "band gap under pressure", "method": {"name": "r²SCAN, from cells of slightly less and more volume with the shape and atoms relaxed, at 0 K", "program": "dft", "known_error": "In our tests of r²SCAN on nine mostly stiff crystals without moments, the gap's dE/d ln V was on average 1.0 eV from the measured one and its dE/dP 7 meV per GPa, though a soft crystal's error per GPa can be many times that."}, "notes": ["The slopes leave out spin–orbit coupling, which can change them.", "The remaining notes are on the crystal's structure and ground state.", "The gap of a halide in r²SCAN is typically 25 to 35% too narrow, by our tests."], "caution": "Some of these results are doubtful; see the notes after them.", "values": {"gap_slope_with_pressure_meV_per_GPa": 39.0, "gap_slope_with_log_volume_eV": -0.51, "least_direct_gap_slope_with_log_volume_eV": -0.51, "hydrostatic_bulk_modulus_GPa": 13.0}, "structure": {"cell": {"a": 10.031, "b": 5.087, "c": 10.142, "beta": 103.63}, "sites": [["Sn", "4c", 0.25, 0.25, 0], ["Sn", "4e", 0, 0.2386, 0.25], ["F", "8f", 0.0885, 0.4227, 0.8747], ["F", "8f", 0.14, 0.0665, 0.4917], ["F", "8f", 0.1833, 0.3703, 0.1594]], "relaxed_in": "r²SCAN", "starting_structure": "a guess, made by putting other elements into another crystal's structure, and relaxing or resizing it with learned potentials"}, "ground_state": {"method": "r²SCAN", "program": "dft", "energy_above_hull_meV_per_atom": 0, "band_gap_eV": 4.13, "band_gap_with_spin_orbit_eV": 4.12, "magnetic_order": "none"}, "notes_on_the_results": {"notes": ["With 2% less and more volume (steps of 0.02 in ln V), and the shape and atoms relaxed, the pressure changes by +0.28 and −0.24 GPa, which is a bulk modulus of 13.0 GPa. Each 1% of volume changes a by 0.21%, b by 0.34% and c by 0.50%, and the angles too.", "The r²SCAN gap changes by +8 meV when squeezed and by −12 meV when stretched, so dE/d ln V is −0.51 eV and dE/dP is 39.0 meV per GPa.", "The gap stays direct, so the least direct gap has nearly the same slope.", "A slope of under 1 eV in the volume is within the method's error, so even its sign is unsure."]}, "run_times": {"this_property": ["r²SCAN relaxation in a fixed cell, 7 runs (16 atoms, 180 k-points): from 11 s (2 steps) to 28 s (7 steps) on 16 vCPUs, summing to 2.5 min.", "r²SCAN single point with band energies, 3 runs (16 atoms, bands at 52 k-points): from 5 s to 8 s (both of those: 48 k-points) on 16 vCPUs (AMD EPYC), summing to 21 s.", "Together these used 45 vCPU-minutes."]}}